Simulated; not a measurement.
{"formula": "CaPtTeO6", "space_group": "P312", "property": "band gap", "method": {"name": "HSE06, without phonons or spin–orbit coupling, but for the values that name the coupling", "program": "dft", "known_error": "We have no test on such crystals, and in our tests on nine compounds of Pd, Pt or Ir without moments, none an oxide, fluoride or chloride, HSE06 missed the measured gap by 0.3 eV on average, either way."}, "notes": ["If this gap lies between the filled and the empty d levels of Pt, excitations within that shell can absorb light far below it.", "HSE06's band edges were sought on its k-mesh, at points where the ground state's bands lie at or near their edges, and where its own levels pointed to a narrower gap. So a place that symmetry doesn't fix is usually taken from those bands, and is only rough.", "The change that spin–orbit coupling makes to the gap is from HSE06 made self-consistent with it.", "Coordinates of k are in the reciprocal axes of the conventional cell."], "structure": {"cell": {"a": 5.204, "c": 5.017}, "sites": [["Ca", "1a", 0, 0, 0], ["Pt", "1d", "1/3", "2/3", 0.5], ["Te", "1f", "2/3", "1/3", 0.5], ["O", "6l", 0.3677, 0.0099, 0.7133]], "relaxed_in": "r²SCAN", "starting_structure": "a calculated one, made by putting other elements into a structure from the Materials Project or the Crystallography Open Database and relaxing it with the learned potential PET-OMat"}, "values": {"band_gap_eV": 4.09, "gap_type": "indirect", "valence_top_at": "M", "conduction_bottom_at": "near k = (0.66, −0.32, 0.28)", "least_direct_gap_eV": 4.27, "least_direct_gap_at": "near k = (0.38, 0.25, 0.46)", "band_gap_with_spin_orbit_eV": 4.03, "least_direct_gap_with_spin_orbit_eV": 4.12}, "ground_state": {"method": "r²SCAN", "program": "dft", "energy_above_hull_meV_per_atom": 0, "band_gap_eV": 2.73, "band_gap_with_spin_orbit_eV": 2.67, "magnetic_order": "none"}, "run_times": {"this_property": ["HSE06 single point with band energies, 2 runs (9 atoms): 18 s (4×4×4 k-mesh, bands at 2 k-points) and 21 s (96 k-points, bands at 4 k-points) on 16 vCPUs (AMD EPYC).", "HSE06+SOC single point with band energies (9 atoms, 4×4×4 k-mesh, bands at 2 k-points): 1.9 min on 16 vCPUs (AMD EPYC).", "Together these used 40 vCPU-minutes."]}}